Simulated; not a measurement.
{"formula": "Cu6TaO8", "space_group": "F222", "property": "magnetic ground state among collinear orders", "method": {"name": "r²SCAN+U (U = 3 eV on Cu)", "program": "dft", "known_error": "It can choose the wrong order, or give one to a crystal that really has none, and on three antiferromagnets of divalent Cu in our tests, r²SCAN with a U made the strongest coupling 1.3 to 1.9 times the measured one. Its competing phases and elements may have used any of our builds. Put on one zero, their energies agreed within 0.13 meV per atom in nine of ten, but about one magnetic run in fifty ended in another state."}, "notes": ["The moments are spins alone, and a site's is that within a sphere whose radius is about 0.4 of its atom's shortest bond.", "A label such as Cu1 counts that element's sites, in the structure's order.", "The values with spin–orbit coupling rest on a further run, with no atom moved and the spins started along c. All the others leave it out."], "caution": "Some of these results are doubtful; see the notes after them.", "values": {"magnetic_order": "ferrimagnetic", "kind_of_order_is_decided_in_this_method": false, "net_moment_μB_per_formula_unit": 1.01, "magnetisation_T": 0.062, "site_moments_μB": {"Cu1": 0.45, "Cu3": -0.6, "Cu2": 0.49, "O2": 0.08}, "spin_polarisation_at_fermi_level_percent": -36, "with_spin_orbit": {"sizes_of_spin_moments_μB": {"Cu": {"from": 0.45, "to": 0.6}}, "net_spin_moment_μB_per_formula_unit": 1.01}, "without_it_on_the_same_k_points": {"sizes_of_spin_moments_μB": {"Cu": {"from": 0.45, "to": 0.6}}, "net_spin_moment_μB_per_formula_unit": 1.01}, "list_of_orders": [{"order": "the ground state's order (spins opposed in half of the Cu–Cu pairs at 3.10 Å, all at 3.25 Å and none at 4.59 Å)", "energy_meV_per_magnetic_atom": -10.1}, {"order": "spins opposed in half of the Cu–Cu pairs at 3.10 Å, all at 3.25 Å and 3/7 at 4.59 Å", "energy_meV_per_magnetic_atom": -7.3}, {"order": "spins opposed in all of the Cu–Cu pairs at 3.10 Å, all at 3.25 Å and 4/7 at 4.59 Å", "energy_meV_per_magnetic_atom": -5.8}, {"order": "spins opposed in 3/4 of the Cu–Cu pairs at 3.10 Å, half at 3.25 Å and 2/7 at 4.59 Å", "energy_meV_per_magnetic_atom": -4.5}, {"order": "parallel spins", "energy_meV_per_magnetic_atom": 0}]}, "structure": {"cell": {"a": 8.992, "b": 9.188, "c": 9.224}, "sites": [["Cu", "8e", 0.2799, 0, 0], ["Cu", "8f", 0, 0.2485, 0], ["Cu", "8g", 0, 0, 0.2244], ["Ta", "4c", 0.25, 0.25, 0.25], ["O", "16k", 0.0959, 0.119, 0.3651], ["O", "16k", 0.1315, 0.1151, 0.1008]], "relaxed_in": "r²SCAN+U (U = 3 eV on Cu)", "starting_structure": "a calculated one from the Alexandria database"}, "ground_state": {"method": "r²SCAN+U", "program": "dft", "energy_above_hull_meV_per_atom": 136}, "notes_on_the_results": {"notes": ["By their coarse meshes of k-points, the list's energies can be several meV off.", "The polarisation is averaged over about 0.1 eV, and is negative since it favours the minority spin.", "The crystal's relaxation began in space group Fm-3m with 15 atoms in the primitive cell, and didn't keep that symmetry.", "The magnetic order is undecided, since the lowest states are too close to rank with confidence. One of them has opposed spins and no net moment, and the values are for another. Spins are parallel out to 3.04 Å, and opposed in all of the Cu2–Cu3 pairs at 3.08 Å and in all of the Cu1–Cu3 pairs at 3.22 Å.", "This is the lowest state found from 13 collinear starts. The list's distances and energies, per Cu, are from rougher runs with fewer k-points, on the structure relaxed from parallel spins. With the two compared states relaxed and with the full k-points, this state lies 15.7 meV per Cu below parallel spins. The list leaves out further states, from −2.4 up.", "The electrons with a U may settle in several states, and this is the lowest that a search found in this cell.", "The majority spin has a gap of 0.68 eV, with the Fermi level within 0.05 eV of its upper edge.", "The crystal comes out as a metal with its U, which suits insulators: a U favours moments, and an order of charges or orbitals that would open a gap can be missed."]}}